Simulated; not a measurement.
{"formula": "CeSn3", "space_group": "Pm-3m", "property": "relaxed structure and ground state", "method": {"name": "PBEsol", "program": "dft", "in_general": "The crystal is relaxed with density functional theory in a plane-wave PAW code, using PBEsol, a GGA functional, with spin. DFT starts from a learned potential's guess (PET-MAD or PET-OMat) where that lies near the starting structure, and from the starting structure too where the guess goes far. A few collinear magnetic orders are tried wherever a moment survives, and the relaxation keeps the starting symmetry unless such an order lowers it. All this is at 0 K, for perfectly ordered crystals, without zero-point energy, spin–orbit coupling, a Hubbard U or long-range dispersion forces."}, "notes": ["Ce's 4f electrons are in the valence. Functionals often place such levels poorly, and we haven't tested PBEsol on them."], "values": {"volume_Å3_per_atom": 25.0, "density_g_per_cm3": 8.24, "formation_energy_eV_per_atom": -0.577, "band_gap_eV": 0.0, "magnetic_order": "antiferromagnetic", "net_spin_moment_μB_per_formula_unit": 0.0, "largest_atomic_spin_moment_μB": 0.42}, "structure": {"cell": {"a": 4.642}, "sites": [["Ce", "1a", 0, 0, 0], ["Sn", "3c", 0, 0.5, 0.5]], "relaxed_in": "PBEsol", "starting_structure": "a measured one from the Crystallography Open Database", "before_relaxation": {"space_group": "Pm-3m", "cell": {"a": 4.711}, "sites": [["Ce", "1a", 0, 0, 0], ["Sn", "3c", 0, 0.5, 0.5]]}}, "measured": ["Measured at an unlisted temperature: a = 4.711 Å (Wyckoff, The Structure of Crystals, supplement to the second edition, 1935; COD 5910151). Cells that old were often given in kX units, and so may be 0.2% too short. The relaxed volume is 4.3% smaller."], "notes_on_the_results": {"notes": ["Relaxed CeSn₃: space group Pm-3m, 4 atoms in the primitive cell, 25.00 Å³ per atom, 8.24 g/cm³", "Neighbours: Ce has 12 Sn at 3.28 Å [cuboctahedron]. Sn has 4 Ce at 3.28 Å and 8 Sn at 3.28 Å [cuboctahedron].", "Formation energy: −0.577 eV per atom, from fcc Ce (space group Fm-3m) and white Sn (space group I4_1/amd; PBEsol puts this form 26 meV per atom lower than grey Sn).", "Magnetism: undecided, since the lowest states are too close to rank with confidence. One has a net moment of 0.5 μB per formula unit, and the results here are for another, which is antiferromagnetic, with no net moment. Spins are opposed in all of the Ce–Ce pairs at 4.64 Å and in none at 6.56 Å. The spins form alternating (111) layers, 2.7 Å apart. The moments within atomic spheres, whose radii are about 0.4 of each atom's shortest bond and so grow with it, are Ce ±0.42 μB. A first search missed these moments, which only some starts reach. DFT often gives such a metal moments that the real one lacks, so these may not be real.", "This is the lowest state found from six collinear starts. On the structure relaxed from parallel spins, rougher runs with fewer k-points give the states these energies in meV per Ce, by the share of Ce–Ce pairs that are opposed: parallel, −4.9; this order (all at 4.64 Å), −1.3; no moments, 0. With the full k-points, and relaxed only where that promised a gain, this state lies 1.9 meV per Ce below the state without moments. Relaxing this order promised next to no gain, so its structure is the one to which the parallel start relaxed.", "Band gap (PBEsol): none, so it is a metal. The density of states at the Fermi level, averaged over about 0.1 eV, is 1.18 per eV per atom."]}, "run_times": {"this_calculation": ["PBEsol single point, 10 runs: from 4 s (4 atoms, 432 k-points, light settings) to 2.0 min (8 atoms, 250 k-points, spin-polarised, light settings) on 4 vCPUs (Intel Xeon), summing to 7.2 min.", "PBEsol single point (8 atoms, 250 k-points, spin-polarised, light settings): 72 s on 16 vCPUs (AMD EPYC).", "PBEsol relaxation, 5 runs (4 atoms): from 14 s (500 k-points, 2 steps) to 3.6 min (2,000 k-points, spin-polarised, 4 steps) on 4 vCPUs (Intel Xeon), summing to 6.9 min.", "PBEsol single point with band energies (8 atoms, 10×10×10 k-mesh, bands at 45 k-points, spin-polarised): 1.7 min on 4 vCPUs (Intel Xeon).", "Together these used 82 vCPU-minutes."]}}